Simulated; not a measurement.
{"formula": "Y6AgGe2S14", "space_group": "P1", "property": "electric field gradients and quadrupole couplings", "method": {"name": "r²SCAN", "program": "dft", "known_error": "In our tests on 74 crystals, none a known magnet or with a U, 83 quadrupole couplings lay typically 10% from the measured ones, but small ones can be far off, and in four salts with nearly degenerate d orbitals Fe's Mössbauer splittings were mostly 1.6 to 3 times too large."}, "notes": ["The gradients are for atoms at rest. Vzz is the tensor's principal value of largest size. A coupling is the size of eQVzz/h, for the isotope's tabulated quadrupole moment Q (Stone, IAEA, INDC(NDS)-0833, 2021). A site's number counts its element's sites in the structure's order.", "The gradients are those of the magnetic state, whose order, uneven filling of the orbitals or slight distortion can give a site a gradient or an asymmetry that the structure's symmetry forbids. Where it makes a site's atoms differ, the largest is given. An NQR line leaves out the hyperfine field of that order, which would split it.", "The remaining notes are on the crystal's structure and ground state.", "r²SCAN can choose the wrong magnetic order, or give one to a crystal that really has none."], "caution": "Some of these results are doubtful; see the notes after them.", "values": {"sites": {"Ag": {"Vzz_1e21_V_per_m2": -5.78, "asymmetry": 0.32}, "Y1": {"Vzz_1e21_V_per_m2": 5.13, "asymmetry": 0.71}, "Y2": {"Vzz_1e21_V_per_m2": -5.62, "asymmetry": 0.61}, "Y3": {"Vzz_1e21_V_per_m2": -5.62, "asymmetry": 0.43}, "Y4": {"Vzz_1e21_V_per_m2": -5.38, "asymmetry": 0.88}, "Y5": {"Vzz_1e21_V_per_m2": -5.54, "asymmetry": 0.66}, "Y6": {"Vzz_1e21_V_per_m2": -4.68, "asymmetry": 0.68}, "Ge1": {"Vzz_1e21_V_per_m2": -2.34, "asymmetry": 0.51, "isotope": "73Ge", "quadrupole_coupling_size_MHz": 11.1, "highest_NQR_line_MHz": 1.81}, "Ge2": {"Vzz_1e21_V_per_m2": -2.0, "asymmetry": 0.09, "isotope": "73Ge", "quadrupole_coupling_size_MHz": 9.49, "highest_NQR_line_MHz": 1.58}, "S1": {"Vzz_1e21_V_per_m2": 13.2, "asymmetry": 0.13, "Vzz_axis": "towards a neighbouring Ge", "isotope": "33S", "quadrupole_coupling_size_MHz": 22.1, "highest_NQR_line_MHz": 11.1}, "S2": {"Vzz_1e21_V_per_m2": 13.3, "asymmetry": 0.11, "Vzz_axis": "towards a neighbouring Ge", "isotope": "33S", "quadrupole_coupling_size_MHz": 22.4, "highest_NQR_line_MHz": 11.2}, "S3": {"Vzz_1e21_V_per_m2": 13.0, "asymmetry": 0.09, "Vzz_axis": "towards a neighbouring Ge", "isotope": "33S", "quadrupole_coupling_size_MHz": 21.8, "highest_NQR_line_MHz": 10.9}, "S4": {"Vzz_1e21_V_per_m2": 7.23, "asymmetry": 0.47, "Vzz_axis": "towards a neighbouring Ag", "isotope": "33S", "quadrupole_coupling_size_MHz": 12.1, "highest_NQR_line_MHz": 6.28}, "S5": {"Vzz_1e21_V_per_m2": 6.97, "asymmetry": 0.21, "Vzz_axis": "towards a neighbouring Ag", "isotope": "33S", "quadrupole_coupling_size_MHz": 11.7, "highest_NQR_line_MHz": 5.89}, "S6": {"Vzz_1e21_V_per_m2": 2.52, "asymmetry": 0.95, "Vzz_axis": "at 76° to its shortest bond (to Y)", "isotope": "33S", "quadrupole_coupling_size_MHz": 4.23, "highest_NQR_line_MHz": 2.41}, "S7": {"Vzz_1e21_V_per_m2": 13.4, "asymmetry": 0.08, "Vzz_axis": "along a (towards a neighbouring Ge)", "isotope": "33S", "quadrupole_coupling_size_MHz": 22.4, "highest_NQR_line_MHz": 11.2}, "S8": {"Vzz_1e21_V_per_m2": 12.5, "asymmetry": 0.21, "Vzz_axis": "towards a neighbouring Ge", "isotope": "33S", "quadrupole_coupling_size_MHz": 21.0, "highest_NQR_line_MHz": 10.6}, "S9": {"Vzz_1e21_V_per_m2": 13.0, "asymmetry": 0.18, "Vzz_axis": "towards a neighbouring Ge", "isotope": "33S", "quadrupole_coupling_size_MHz": 21.7, "highest_NQR_line_MHz": 10.9}, "S10": {"Vzz_1e21_V_per_m2": 13.2, "asymmetry": 0.14, "Vzz_axis": "towards a neighbouring Ge", "isotope": "33S", "quadrupole_coupling_size_MHz": 22.1, "highest_NQR_line_MHz": 11.1}, "S11": {"Vzz_1e21_V_per_m2": 2.95, "asymmetry": 0.9, "Vzz_axis": "at 79° to its shortest bond (to Y)", "isotope": "33S", "quadrupole_coupling_size_MHz": 4.95, "highest_NQR_line_MHz": 2.79}, "S12": {"Vzz_1e21_V_per_m2": 7.1, "asymmetry": 0.49, "Vzz_axis": "towards a neighbouring Ag", "isotope": "33S", "quadrupole_coupling_size_MHz": 11.9, "highest_NQR_line_MHz": 6.19}, "S13": {"Vzz_1e21_V_per_m2": 7.01, "asymmetry": 0.23, "Vzz_axis": "towards a neighbouring Ag", "isotope": "33S", "quadrupole_coupling_size_MHz": 11.8, "highest_NQR_line_MHz": 5.94}, "S14": {"Vzz_1e21_V_per_m2": 13.7, "asymmetry": 0.05, "Vzz_axis": "along a (towards a neighbouring Ge)", "isotope": "33S", "quadrupole_coupling_size_MHz": 22.9, "highest_NQR_line_MHz": 11.5}}}, "structure": {"cell": {"a": 5.81, "b": 9.755, "c": 9.868, "alpha": 60.74, "beta": 89.52, "gamma": 89.94}, "sites": [["Ag", "1a", 0, 0, 0], ["Y", "1a", 0.2899, 0.6461, 0.1331], ["Y", "1a", 0.2934, 0.1322, 0.219], ["Y", "1a", 0.2959, 0.2247, 0.6342], ["Y", "1a", 0.7895, 0.3577, 0.8617], ["Y", "1a", 0.7907, 0.8687, 0.7747], ["Y", "1a", 0.7949, 0.7736, 0.3613], ["Ge", "1a", 0.3698, 0.6699, 0.6651], ["Ge", "1a", 0.876, 0.3319, 0.3313], ["S", "1a", 0.0352, 0.4809, 0.4182], ["S", "1a", 0.0361, 0.0973, 0.4743], ["S", "1a", 0.0364, 0.4204, 0.098], ["S", "1a", 0.2395, 0.2525, 0.8964], ["S", "1a", 0.2399, 0.9029, 0.8441], ["S", "1a", 0.2553, 0.8354, 0.2686], ["S", "1a", 0.4995, 0.3366, 0.3256], ["S", "1a", 0.5268, 0.5812, 0.8986], ["S", "1a", 0.5319, 0.5182, 0.5818], ["S", "1a", 0.5319, 0.9047, 0.5221], ["S", "1a", 0.7441, 0.1652, 0.7287], ["S", "1a", 0.7587, 0.0959, 0.1561], ["S", "1a", 0.7621, 0.7456, 0.0959], ["S", "1a", 0.9937, 0.6654, 0.6683]], "relaxed_in": "r²SCAN", "starting_structure": "a calculated one from the Materials Project"}, "ground_state": {"method": "r²SCAN", "program": "dft", "energy_above_hull_meV_per_atom": 24, "magnetic_order": "antiferromagnetic"}, "notes_on_the_results": {"notes": ["By Löwdin's projections, S14's p orbital along the axis of Vzz holds 1.31 electrons, and the two across it 1.69 each on average; S2's p orbital along the axis of Vzz holds 1.32 electrons, and the two across it 1.67 each on average; S7's p orbital along the axis of Vzz holds 1.31 electrons, and the two across it 1.69 each on average. These counts move charge from anions to cations, so they compare only between sites with like neighbours, and to about 0.03 electron. In our tests such counts followed large changes of a gradient, but not always those of about 10%.", "Where the asymmetry is near 1, Vzz's sign and axis say little.", "The remaining notes are on the crystal's structure and ground state.", "The crystal's relaxation began in space group P3 with 23 atoms in the primitive cell, and didn't keep that symmetry.", "In r²SCAN, a gap as narrow as this crystal's is often half the real one, or less."]}, "run_times": {"this_property": ["r²SCAN single point with electric field gradients (46 atoms, 48 k-points, spin-polarised): 4.5 min on 16 vCPUs (AMD EPYC).", "r²SCAN single point (46 atoms, 48 k-points, spin-polarised): 4.8 min on 16 vCPUs (AMD EPYC).", "Together these used 2.5 vCPU-hours."]}}